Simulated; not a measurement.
{"formula": "Ir7Si", "space_group": "Fm-3m", "property": "shifts of the vibrations at Γ with pressure", "method": {"name": "harmonic modes at Γ, from force constants by perturbation theory in r²SCAN, in cells with 2% less and more volume, with the shape and atoms relaxed", "program": "The DFT code, with our own scripts for the modes and their slopes", "known_error": "In our only test on a metal, Sb, the slope was nearly twice the measured one, while in 14 insulators without moments, half of 62 measured slopes, all under 10 cm⁻¹ per GPa, were met within 0.4."}, "notes": ["A Grüneisen parameter is −d ln ν/d ln V, and a slope is that times the frequency over the bulk modulus, both at zero pressure and 0 K.", "A line whose frequency is imaginary or zero is given no shift.", "In our tests, two codes' Grüneisen parameters differed by up to 0.15 for lines above 170 cm⁻¹, and mostly by up to 0.4 for those from 90 to 150, and none under 90 was compared. For a line near 90 cm⁻¹ that pressure softens fast, they were −5.9 and −4.4.", "A negative frequency is an imaginary one.", "The k-points can move a metal's low modes far: in our tests a denser mesh raised one by half in one metal, and made a large imaginary one real in another.", "The values leave out spin–orbit coupling."], "caution": "Some of these results are doubtful; see the notes after them.", "structure": {"cell": {"a": 7.65}, "sites": [["Ir", "4a", 0, 0, 0], ["Ir", "24d", 0, 0.25, 0.25], ["Si", "4b", 0.5, 0.5, 0.5]], "relaxed_in": "r²SCAN", "starting_structure": "a calculated one from the Alexandria database"}, "values": {"highest_mode_slope_cm-1_per_GPa": null, "highest_mode_gruneisen_parameter": null, "least_gruneisen_parameter_of_modes_from_50_cm-1": null, "modes": [{"frequency_cm-1": -56, "symmetry": "T2u", "allowed_in": "neither Raman nor infrared", "gruneisen_parameter": null, "slope_cm-1_per_GPa": null, "kinetic_energy_and_motion": "Ir 100%"}, {"frequency_cm-1": 86, "symmetry": "T1u", "allowed_in": "infrared", "gruneisen_parameter": null, "slope_cm-1_per_GPa": null, "kinetic_energy_and_motion": "Si 88%; stretches Ir–Si"}, {"frequency_cm-1": 124, "symmetry": "Eu", "allowed_in": "neither Raman nor infrared", "gruneisen_parameter": null, "slope_cm-1_per_GPa": null, "kinetic_energy_and_motion": "Ir 100%"}, {"frequency_cm-1": 137, "symmetry": "T2u", "allowed_in": "neither Raman nor infrared", "gruneisen_parameter": null, "slope_cm-1_per_GPa": null, "kinetic_energy_and_motion": "Ir 100%"}, {"frequency_cm-1": 139, "symmetry": "T1u", "allowed_in": "infrared", "gruneisen_parameter": null, "slope_cm-1_per_GPa": null, "kinetic_energy_and_motion": "Ir 96%"}, {"frequency_cm-1": 184, "symmetry": "T1u", "allowed_in": "infrared", "gruneisen_parameter": null, "slope_cm-1_per_GPa": null, "kinetic_energy_and_motion": "Ir 94%"}, {"frequency_cm-1": 199, "symmetry": "T1u", "allowed_in": "infrared", "gruneisen_parameter": null, "slope_cm-1_per_GPa": null, "kinetic_energy_and_motion": "Ir 100%"}, {"frequency_cm-1": 227, "symmetry": "A2u", "allowed_in": "neither Raman nor infrared", "gruneisen_parameter": null, "slope_cm-1_per_GPa": null, "kinetic_energy_and_motion": "Ir 100%"}], "bulk_modulus_GPa": 352}, "ground_state": {"method": "r²SCAN", "program": "dft", "energy_above_hull_meV_per_atom": 109, "magnetic_order": "none"}, "notes_on_the_results": {"notes": ["If it's really a metal, free electrons largely hide the infrared lines.", "An imaginary frequency means that in r²SCAN the crystal would distort along that vibration. Moving the atoms along the vibration at 56i cm⁻¹ would lower the space group to I-42m, R32 or Imm2, or further, depending on how its components are combined.", "No shift counts as a value, since the structure is unstable as calculated.", "Its harmonic spectrum, by frozen waves, has a mode of 61i cm⁻¹ at Γ, so the crystal may distort at 0 K, and all of this is for the undistorted structure."]}, "run_times": {"this_property": ["r²SCAN relaxation in a fixed cell, 3 runs (8 atoms, 9×9×9 k-mesh, 1 step): 10 s each on 4 vCPUs (Intel Xeon), summing to 30 s.", "r²SCAN DFPT Γ-point phonons with their ground state, 3 runs (8 atoms, 9×9×9 k-mesh): 3.0 to 8.6 min each on 16 vCPUs, summing to 15 min.", "Together these used 4.0 vCPU-hours."]}}